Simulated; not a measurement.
{"formula": "Ca2FeCrO5", "space_group": "Pnma", "property": "band gap", "method": {"name": "HSE06, without phonons or spin–orbit coupling", "program": "dft", "known_error": "In our tests on 44 magnetic insulators of 3d metals, HSE06 missed the measured gap, mostly an edge of absorption, by 0.7 eV on average, and was usually too wide."}, "notes": ["Excitations within a partly filled d shell can absorb light far below this gap.", "Coordinates of k are in the reciprocal axes of the conventional cell.", "The remaining notes are on the crystal's structure and ground state.", "r²SCAN+U can choose the wrong magnetic order, or give one to a crystal that really has none."], "structure": {"cell": {"a": 5.4, "b": 14.52, "c": 5.593}, "sites": [["Ca", "8d", 0.02, 0.106, 0.4758], ["Fe", "4c", 0.0554, 0.25, 0.9329], ["Cr", "4a", 0, 0, 0], ["O", "4c", 0.4053, 0.25, 0.8761], ["O", "8d", 0.0237, 0.6377, 0.9283], ["O", "8d", 0.238, 0.517, 0.2618]], "relaxed_in": "r²SCAN+U (U = 2.5 eV on Fe and 1 eV on Cr)", "starting_structure": "a calculated one from the Materials Project"}, "values": {"band_gap_eV": 2.99, "gap_type": "direct", "valence_top_at": "zone-boundary point k = (0.5, 0, 0.5)", "conduction_bottom_at": "zone-boundary point k = (0.5, 0, 0.5)", "least_direct_gap_eV": 2.99, "sizes_of_the_largest_moments_within_atomic_spheres_μB": {"Fe": 3.74, "Cr": 2.37, "O": 0.19}}, "ground_state": {"method": "r²SCAN+U", "program": "dft", "energy_above_hull_meV_per_atom": 10, "band_gap_eV": 1.73, "magnetic_order": "antiferromagnetic"}, "run_times": {"this_property": ["HSE06 single point with band energies (36 atoms, 18 k-points, bands at 6 k-points, spin-polarised): 90 s on 16 vCPUs (AMD EPYC)."]}}